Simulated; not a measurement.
{"formula": "Zr4Pd2In5", "space_group": "P2/m", "property": "Bader charges", "method": {"name": "r²SCAN, with Bader's analysis of the density", "program": "our DFT code", "known_error": "In our tests on over 100 crystals, our DFT code's and VASP's mean charges of an element differed by 0.01 e in the median, and by about 0.3 e at most, in perchlorates, where our DFT code's match a calculation with all the electrons."}, "notes": ["Sites are numbered by element in the order of the structure's list, and are given only where an element's atoms differ by 0.05 e or more.", "A Bader charge is not an oxidation state: in a salt it's usually smaller, and in an alloy it also counts how the atoms share the space.", "Our own script averages the atoms' charges, and gives any maximum of the density on a bond between two like atoms of a non-metal or metalloid to those atoms.", "Electrons between the atoms, as in an electride, count as an atom's unless the density has a maximum there."], "caution": "The crystal's structure or ground state is in some doubt; see the notes after the results.", "values": {"mean_charges_e": {"Zr": 1.31, "Pd": -1.3, "In": -0.52}, "charges_of_unlike_sites_e": {"Zr1": 1.36, "Zr2": 1.25}, "mean_basin_volumes_Å3": {"Zr": 16.4, "Pd": 21.1, "In": 24.8}}, "structure": {"cell": {"a": 7.547, "b": 3.223, "c": 9.572, "beta": 94.53}, "sites": [["Zr", "2m", 0.2618, 0, 0.5583], ["Zr", "2m", 0.3253, 0, 0.1305], ["Pd", "2n", 0.4305, 0.5, 0.3627], ["In", "1b", 0, 0.5, 0], ["In", "2n", 0.0489, 0.5, 0.3171], ["In", "2n", 0.3248, 0.5, 0.847]], "relaxed_in": "r²SCAN", "starting_structure": "a calculated one from the Alexandria database"}, "ground_state": {"method": "r²SCAN", "program": "our DFT code", "energy_above_hull_meV_per_atom": 52, "magnetic_order": "antiferromagnetic"}, "notes_on_the_results": {"notes": ["The remaining notes are on the crystal's structure and ground state.", "DFT often gives a metal weak moments that the real one lacks, so this one's may not be real."]}, "run_times": {"this_property": ["Our DFT code, r²SCAN single point with Bader charges (22 atoms, 216 k-points, spin-polarised): 5.4 min on 16 vCPUs (Intel Xeon)."]}}